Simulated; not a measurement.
{"formula": "InZrF5", "space_group": "C2/c", "property": "orbital make-up of the electronic states", "method": {"name": "r²SCAN, with Löwdin's projections of the states", "program": "our DFT code", "known_error": "In our tests on 61 crystals, our DFT code and VASP agreed within 0.05 eV on a centre and 1 point on a share nine times in ten, but another choice of orbitals often changes a share by 10 to 60% of itself, and typically moves a centre by 0.1 eV, or by 0.3 for an early metal's d and 0.7 for a metal's p."}, "notes": ["Our DFT code projects the states on free atoms' orbitals, made orthogonal by Löwdin's method, and our own script averages over energy, so counts and shares are approximate.", "A shell's centre is the mean energy of the middle 80% of its filled states, over all its element's atoms, and its marks are the means around their 10% and 90% points. Its count includes its share of the bonds, so a formally empty shell has one too.", "What a shell has below the lowest energy that is counted, as in the 2s bands of N, O and F, is left out, so its count can be short.", "Energies are from the valence-band top, and states are counted down to −12 eV, or −17 for In 5s. A shell may have gaps between its marks, so its centre is a mean and needn't be a level. Weight in a distant band can pull a mark far out, and the centre too.", "The shares of the highest filled and the lowest empty state are means over any states that are degenerate with them. Those within 0.3 eV can differ, since a flatter band nearby can outweigh that state.", "The rest of the states lies in shells that aren't named, such as most elements' outer s, or in no orbital, as between the atoms. Most metals' empty p shells aren't projected on, so their neighbours' counts and shares take in part of that weight.", "These states are calculated without spin–orbit coupling, which would split In 5p.", "The remaining notes are on the crystal's structure and ground state.", "The gap of a halide in r²SCAN is typically 25 to 35% too narrow, by our tests."], "caution": "The crystal's structure or ground state is in some doubt; see the notes after the results.", "values": {"filled_shells": {"In 5s": {"electrons_per_atom": 1.8, "centre_eV": -0.99, "lower_mark_eV": -5.4, "upper_mark_eV": -0.2}, "In 5p": {"electrons_per_atom": 0.4, "centre_eV": -3.93, "lower_mark_eV": -6.1, "upper_mark_eV": -0.4}, "Zr 4d": {"electrons_per_atom": 1.5, "centre_eV": -5.65, "lower_mark_eV": -7.0, "upper_mark_eV": -4.2}, "F 2p": {"electrons_per_atom": 5.5, "centre_eV": -4.65, "lower_mark_eV": -6.2, "upper_mark_eV": -3.6}}, "shares_within_0.3_eV_of_the_valence_band_top_percent": {"In 5s": 79, "F 2p": 14, "In 5p": 5, "Zr 4d": 1, "the rest": 1}, "shares_within_0.3_eV_of_the_conduction_band_bottom_percent": {"Zr 4d": 86, "F 2p": 11, "In 5p": 1, "the rest": 2}, "shares_of_the_highest_filled_state_percent": {"In 5s": 80, "F 2p": 15, "In 5p": 4, "the rest": 1}, "shares_of_the_lowest_empty_state_percent": {"Zr 4d": 87, "F 2p": 10, "In 5p": 2, "the rest": 1}}, "structure": {"cell": {"a": 8.123, "b": 7.994, "c": 8.004, "beta": 97.08}, "sites": [["In", "4e", 0, 0.4775, 0.25], ["Zr", "4a", 0, 0, 0], ["F", "4e", 0, 0.9221, 0.25], ["F", "8f", 0.0655, 0.2271, 0.0882], ["F", "8f", 0.2373, 0.0604, 0.5106]], "relaxed_in": "r²SCAN", "starting_structure": "a calculated one from the Alexandria database"}, "ground_state": {"method": "r²SCAN", "program": "our DFT code", "energy_above_hull_meV_per_atom": 75, "magnetic_order": "none"}, "notes_on_the_results": {"notes": ["The remaining notes are on the crystal's structure and ground state.", "The crystal's relaxation moved far from the starting structure.", "Another structure of this formula, one built by analogy with a form of TlZrF₅, in space group P2_1/c, lies 69 meV per atom below the crystal."]}, "run_times": {"this_property": ["Our DFT code, r²SCAN single point with density of states (14 atoms, 100 k-points, 700-point k-mesh for the density of states): 24 s on 16 vCPUs (AMD EPYC)."]}}